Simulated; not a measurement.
{"layers_of": "CH3CH(CH3)O", "formula": "C3H7O", "series": "Only the coverage changes.", "face": "γ-TiAl(110)", "about": "Part of a network of reactions for the thermal atomic layer deposition of TiAl on itself. The slab was cut from the crystal at rev-vdW-DF2's lattice (a = 2.808, c = 4.064 Å), and is 8.4 Å thick, with its lowest 57% of atoms held and Al outermost. Its indices are those of the usual four-atom cell, whose a is √2 times that one. In rev-vdW-DF2 it had the lowest surface energy, by only 1 to 3%, of 8 endings of 5 low-index faces that aren't polar, each in its smallest cell, at chemical potentials midway between those of the film's equilibria with its two neighbouring solids. In rev-vdW-DF2's tests of this slab with Cl, CO and an adatom, a finer k-mesh than the energies' moved an energy of adsorption by up to 0.02 eV (1.3%), a wider cell (where the site was the same) by 0.02 eV (1.4%), and more held layers by 0.09 eV (6.0%), where the percentages are of those energies' mean size. The film is taken to be this form of the crystal, though it may grow in another, or be amorphous. The clean slab has no moment in rev-vdW-DF2, but r²SCAN+rVV10 has a magnetic state that is 5 meV an atom lower, which isn't used.", "method": "Plane-wave PAW DFT in our DFT code. rev-vdW-DF2 made the structures and vibrations, from starts that learned potentials proposed, and r²SCAN+rVV10, optB88-vdW and RPBE are single points on those structures. optB88-vdW is close kin to rev-vdW-DF2, so their agreement shows little. RPBE has no dispersion, so it binds large fragments too weakly, to the slab and to each other. A star marks what is adsorbed. Energies are electronic, with no zero-point energy unless they say so. PET-MAD ran with D3 dispersion. The slab is Al48Ti36, with its lowest 48 atoms held, in a cell of 1.37 nm² by 27.5 Å, with a dipole correction. Its k-mesh is 2×2 shifted for structures and 3×3 for energies, which are extrapolated from a Gaussian smearing of 0.2 eV. Each energy had a search for lower electronic states. rev-vdW-DF2's also tested for a magnet, and the other methods have spin only where it found one. Each layer is the lowest that was found with every copy whole and touching the slab, and with no atom of the slab over about 1.8 Å from its site. It has to repeat with the cell, so an order that doesn't fit is missed. Copies may not come within bonding distance, of about 1.25 single bonds, except by metal, Si or B atoms, or as bare P. Nothing here tests a layer against breaking up, or against a compound of the film.", "known_errors": ["Against 9 binding energies of H, O and small molecules on Ru, Rh and Ir, derived from measurements, the mean absolute error was 0.33 eV (29% of the mean size) in rev-vdW-DF2, 0.49 (43%) in r²SCAN+rVV10, 0.33 (29%) in optB88-vdW and 0.29 (25%) in RPBE. In rev-vdW-DF2, all of them were too strong. RPBE's error is mostly that of NH₃ and two alkanes, which it binds too weakly or not at all. In rev-vdW-DF2, 7 differences between them of over 0.2 eV (0.61 on average) were 25% off, and 100% had the right sign. So rev-vdW-DF2 missed our pass mark (0.2 eV and 25%, with differences under 50% off and 85% right in sign). Trends between faces are barely tested. No measured case had a halogen, a precursor or a large ligand, or was on Mo or a compound.", "Against the 7 densest layers seen in vacuum on Ru and Rh, the mean absolute error was 0.10 of a layer (17% of the mean size) in rev-vdW-DF2, 0.14 (23%) in r²SCAN+rVV10, 0.10 (17%) in optB88-vdW and 0.08 (14%) in RPBE. Ours end where one more molecule binds by under 30 kT, partly at assumed temperatures, and Cl's and Br's were 56% and 31% too dense in rev-vdW-DF2, though slow sticking may limit the measured ones. Against 2 measured falls of binding with coverage on Ru, the mean absolute error was 0.18 eV (41% of the mean size) in rev-vdW-DF2, 0.15 (34%) in r²SCAN+rVV10, 0.18 (40%) in optB88-vdW and 0.07 (16%) in RPBE. So rev-vdW-DF2 met our pass mark (20% in the layers, and 0.2 eV and 50% in the falls). No measured case was of a large ligand, or on Mo or a compound.", "For 42 random fragments and faces, a search twice as long from another seed differed by 0.010 eV a copy on average over 216 counts (4% of their mean change with coverage), and 0.24 at worst, where no atom of the slab had moved by over 0.8 Å. Where one had, it was 0.037 eV a copy on average over 69 counts (11% of their mean change with coverage), and 0.23 at worst.", "In 54 random cases with no spin in the narrower cells, VASP's r²SCAN+rVV10 gave the changes in a copy's mean energy with coverage within 0.011 eV of this program's on average (2.4% of their mean size), and 0.05 eV at worst."], "search": "At each count the learned potential PET-MAD began 48 to 112 relaxations, of ordered and random arrangements and of changes to the lowest. Another learned potential also ranked the lowest, with short anneals. DFT relaxed up to 5 of each count, and a lower one may exist.", "reaction": "3 CH4(g) + H2O(g) → CH3CH(CH3)O* + 3.5 H2(g)", "how_to_read": "A further copy's energy is the mean for those added since the row before. Structures have z from the clean slab's highest atom, and leave out H. Distances between copies leave out H.", "clean_face_in_rev-vdW-DF2": {"sides_Å": [[12.19, 0.0], [-4.06, 11.23]], "repeats_of_its_smallest_cell": 12, "work_function_eV": 4.29, "highest_atoms_Å": "Ti 6.10 0.00 -1.32; Ti 2.03 0.00 -1.32; Ti 10.16 0.00 -1.32; Ti 6.09 2.81 -1.32; Ti 2.03 2.81 -1.32; Ti 10.16 2.81 -1.32; Ti 6.09 5.62 -1.32; Ti 2.03 5.62 -1.32; Ti -2.03 5.62 -1.32; Ti 6.09 8.43 -1.32; Ti 2.03 8.43 -1.32; Ti -2.03 8.42 -1.32; Al 8.13 1.40 0.00; Al 4.06 1.40 0.00; Al 0.00 1.40 0.00; Al 8.13 4.21 0.00; Al 4.06 4.21 0.00; Al 0.00 4.21 0.00; Al 8.13 7.02 0.00; Al 4.06 7.02 0.00; Al 0.00 7.02 0.00; Al 8.13 9.83 0.00; Al 4.06 9.83 0.00; Al 0.00 9.83 0.00"}, "layers": [{"copies": 1, "per_nm²": 0.7, "each_further_copy_eV": {"rev-vdW-DF2": 0.62, "r²SCAN+rVV10": 0.83, "optB88-vdW": 0.47, "RPBE": 1.84, "range": "1.37 eV, 146% of their mean size (0.36 eV without RPBE)", "signs": "agree"}, "in_rev-vdW-DF2": {"copies_by_their_bonds": {"O to 2 Al": 1}, "bonds_to_the_slab_Å": {"O–Al": "1.90"}, "mean_bader_charge_e": -0.98, "work_function_eV": 3.81, "largest_move_of_a_slab_atom_Å": 0.1, "structure_Å": "C 0.60 9.69 3.28; C 0.93 8.43 2.50; C 0.61 7.16 3.27; O 0.16 8.43 1.25"}}, {"copies": 2, "per_nm²": 1.5, "each_further_copy_eV": {"rev-vdW-DF2": 0.65, "r²SCAN+rVV10": 0.88, "optB88-vdW": 0.49, "RPBE": 1.86, "range": "1.37 eV, 141% of their mean size (0.39 eV without RPBE)", "signs": "agree"}, "mean_of_all_copies_eV": {"rev-vdW-DF2": 0.64, "r²SCAN+rVV10": 0.85, "optB88-vdW": 0.48, "RPBE": 1.85}, "in_rev-vdW-DF2": {"copies_by_their_bonds": {"O to 2 Al": 2}, "bonds_to_the_slab_Å": {"O–Al": "1.90"}, "to_the_nearest_other_copy_Å": "4.28", "mean_bader_charge_e": -0.99, "work_function_eV": 3.47, "largest_move_of_a_slab_atom_Å": 0.15, "structure_Å": "C -0.53 4.37 3.31; C -0.88 5.61 2.53; C -0.59 6.90 3.29; O -0.11 5.62 1.28; C 4.60 6.87 3.31; C 4.94 5.62 2.53; C 4.65 4.34 3.29; O 4.17 5.62 1.28"}}, {"copies": 3, "per_nm²": 2.2, "each_further_copy_eV": {"rev-vdW-DF2": 0.66, "r²SCAN+rVV10": 0.88, "optB88-vdW": 0.45, "RPBE": 2.24, "range": "1.79 eV, 169% of their mean size (0.43 eV without RPBE)", "signs": "agree"}, "mean_of_all_copies_eV": {"rev-vdW-DF2": 0.65, "r²SCAN+rVV10": 0.86, "optB88-vdW": 0.47, "RPBE": 1.98}, "in_rev-vdW-DF2": {"copies_by_their_bonds": {"O to 2 Al": 3}, "bonds_to_the_slab_Å": {"O–Al": "1.92"}, "to_the_nearest_other_copy_Å": "3.46", "mean_bader_charge_e": -0.98, "work_function_eV": 3.28, "largest_move_of_a_slab_atom_Å": 0.15, "structure_Å": "C 7.48 9.96 3.31; C 7.21 11.23 2.53; C 7.51 12.49 3.33; O 8.03 11.23 1.32; C 3.41 9.95 3.31; C 3.14 11.23 2.53; C 3.45 12.48 3.33; O 3.97 11.23 1.32; C 3.42 -1.27 3.31; C 3.14 0.00 2.53; C 3.45 1.26 3.33; O 3.97 0.00 1.32"}}, {"copies": 4, "per_nm²": 2.9, "each_further_copy_eV": {"rev-vdW-DF2": 0.73, "r²SCAN+rVV10": 1.0, "optB88-vdW": 0.58, "RPBE": 1.85, "range": "1.27 eV, 122% of their mean size (0.42 eV without RPBE)", "signs": "agree"}, "mean_of_all_copies_eV": {"rev-vdW-DF2": 0.67, "r²SCAN+rVV10": 0.9, "optB88-vdW": 0.5, "RPBE": 1.95}, "in_rev-vdW-DF2": {"copies_by_their_bonds": {"O to 2 Al": 4}, "bonds_to_the_slab_Å": {"O–Al": "1.91 to 1.93"}, "to_the_nearest_other_copy_Å": "3.69", "mean_bader_charge_e": -1.0, "work_function_eV": 3.07, "largest_move_of_a_slab_atom_Å": 0.1, "structure_Å": "C -0.87 1.60 3.28; C -0.97 2.91 2.53; C -0.50 4.10 3.36; O -0.15 2.84 1.32; C 7.14 -1.21 3.27; C 7.01 0.08 2.47; C 7.31 1.31 3.30; O 7.94 0.03 1.34; C 9.11 9.63 3.27; C 9.24 8.35 2.48; C 8.94 7.11 3.30; O 8.31 8.40 1.34; C 4.93 6.83 3.28; C 5.03 5.51 2.53; C 4.56 4.33 3.36; O 4.21 5.59 1.32"}}, {"copies": 5, "per_nm²": 3.7, "each_further_copy_eV": {"rev-vdW-DF2": 0.62, "r²SCAN+rVV10": 0.81, "optB88-vdW": 0.37, "RPBE": 2.36, "range": "1.99 eV, 191% of their mean size (0.44 eV without RPBE)", "signs": "agree"}, "mean_of_all_copies_eV": {"rev-vdW-DF2": 0.66, "r²SCAN+rVV10": 0.88, "optB88-vdW": 0.47, "RPBE": 2.03}, "in_rev-vdW-DF2": {"copies_by_their_bonds": {"O to 2 Al": 5}, "bonds_to_the_slab_Å": {"O–Al": "1.89 to 1.94"}, "to_the_nearest_other_copy_Å": "3.40 to 3.71", "mean_bader_charge_e": -0.99, "work_function_eV": 2.9, "largest_move_of_a_slab_atom_Å": 0.14, "structure_Å": "C 0.87 6.79 3.32; C 0.97 5.50 2.53; C 0.56 4.29 3.35; O 0.11 5.58 1.35; C 9.43 0.08 3.31; C 8.05 -0.16 2.73; C 6.99 0.78 3.27; O 8.11 -0.03 1.28; C 3.17 -1.25 3.31; C 2.92 -0.02 2.46; C 2.98 1.27 3.24; O 3.90 0.01 1.37; C 8.79 6.92 3.34; C 9.09 5.67 2.54; C 8.85 4.39 3.33; O 8.25 5.64 1.35; C 4.81 6.97 3.28; C 5.05 5.68 2.53; C 4.79 4.44 3.38; O 4.18 5.64 1.35"}}, {"copies": 6, "per_nm²": 4.4, "each_further_copy_eV": {"rev-vdW-DF2": 0.7, "r²SCAN+rVV10": 0.88, "optB88-vdW": 0.46, "RPBE": 2.68, "range": "2.22 eV, 188% of their mean size (0.42 eV without RPBE)", "signs": "agree"}, "mean_of_all_copies_eV": {"rev-vdW-DF2": 0.66, "r²SCAN+rVV10": 0.88, "optB88-vdW": 0.47, "RPBE": 2.14}, "in_rev-vdW-DF2": {"copies_by_their_bonds": {"O to 2 Al": 6}, "bonds_to_the_slab_Å": {"O–Al": "1.93"}, "to_the_nearest_other_copy_Å": "3.35 to 3.36", "mean_bader_charge_e": -0.98, "work_function_eV": 2.83, "largest_move_of_a_slab_atom_Å": 0.13, "structure_Å": "C 0.84 9.69 3.31; C 1.07 8.43 2.50; C 0.85 7.17 3.31; O 0.16 8.43 1.35; C 8.97 9.69 3.31; C 9.19 8.43 2.50; C 8.97 7.17 3.31; O 8.28 8.43 1.35; C 7.28 1.55 3.31; C 7.06 2.81 2.50; C 7.29 4.07 3.31; O 7.97 2.81 1.35; C -0.84 1.55 3.31; C -1.07 2.81 2.50; C -0.84 4.07 3.31; O -0.16 2.81 1.35; C 3.22 1.55 3.31; C 3.00 2.81 2.50; C 3.22 4.07 3.31; O 3.91 2.81 1.35; C 4.90 9.69 3.31; C 5.13 8.43 2.50; C 4.91 7.17 3.31; O 4.22 8.43 1.35"}}, {"copies": 7, "per_nm²": 5.1, "mean_of_all_copies_eV": {"rev-vdW-DF2": 0.98, "r²SCAN+rVV10": 1.19, "optB88-vdW": 0.78, "RPBE": 2.57}, "in_rev-vdW-DF2": {"copies_by_their_bonds": {"O to 2 Al": 5, "O to 1 Al": 1, "O to 1 Al and 2 Ti": 1}, "bonds_to_the_slab_Å": {"O–Al": "1.76 to 1.99", "O–Ti": "2.15 to 2.22"}, "to_the_nearest_other_copy_Å": "3.07 to 3.46", "mean_bader_charge_e": -0.96, "work_function_eV": 2.85, "largest_move_of_a_slab_atom_Å": 1.34, "structure_Å": "C 8.55 9.61 3.42; C 9.17 8.58 2.49; C 9.39 7.25 3.17; O 8.30 8.44 1.34; C 5.87 7.02 4.77; C 5.62 6.19 3.51; C 4.75 4.99 3.88; O 5.04 6.99 2.50; C 5.83 11.72 3.13; C 5.04 10.57 2.56; C 4.16 9.89 3.61; O 4.23 10.99 1.41; C 6.60 1.78 3.14; C 7.18 3.06 2.59; C 7.98 3.78 3.66; O 8.04 2.82 1.42; C 1.27 8.47 2.47; C 2.04 7.38 1.77; C 1.95 6.11 2.57; O 1.59 7.15 0.39; C -0.81 4.33 3.29; C 0.21 3.29 2.85; C 0.26 2.18 3.88; O -0.13 2.87 1.50; C 3.64 -0.35 3.78; C 3.17 0.44 2.57; C 3.23 1.94 2.83; O 3.97 0.15 1.39"}}, {"copies": 8, "per_nm²": 5.8, "mean_of_all_copies_eV": {"rev-vdW-DF2": 1.24, "r²SCAN+rVV10": 1.44, "optB88-vdW": 1.02, "RPBE": 2.87}, "in_rev-vdW-DF2": {"copies_by_their_bonds": {"O to 1 Al": 4, "O to 2 Al": 3, "O to 1 Al and 2 Ti": 1}, "bonds_to_the_slab_Å": {"O–Al": "1.77 to 1.93", "O–Ti": "2.15 to 2.19"}, "to_the_nearest_other_copy_Å": "2.98 to 3.26", "mean_bader_charge_e": -0.91, "work_function_eV": 3.37, "largest_move_of_a_slab_atom_Å": 1.21, "structure_Å": "C 5.37 7.22 2.64; C 5.06 5.76 2.37; C 4.45 5.07 3.57; O 4.13 5.69 1.23; C -0.19 9.03 3.71; C 0.61 8.34 2.62; C 1.00 6.92 2.95; O -0.12 8.36 1.34; C 1.67 3.38 3.37; C 0.17 3.46 3.26; C -0.40 4.12 4.53; O -0.20 4.15 2.07; C 3.64 10.99 4.78; C 3.82 9.74 3.90; C 3.28 8.56 4.71; O 3.23 9.89 2.60; C 6.06 1.98 3.03; C 4.81 1.11 3.16; C 4.16 1.31 4.52; O 3.91 1.38 2.10; C 9.14 11.09 3.28; C 8.73 9.63 3.19; C 7.87 9.25 4.40; O 8.09 9.32 1.96; C 7.93 5.10 3.77; C 8.37 6.10 2.71; C 9.83 6.44 2.85; O 8.11 5.68 1.32; C 9.43 2.68 2.46; C 10.10 1.53 1.76; C 9.90 0.24 2.48; O 9.61 1.38 0.38"}}, {"copies": 10, "per_nm²": 7.3, "mean_of_all_copies_eV": {"rev-vdW-DF2": 1.69, "r²SCAN+rVV10": 1.9, "optB88-vdW": 1.47, "RPBE": 3.5}, "in_rev-vdW-DF2": {"copies_by_their_bonds": {"O to 1 Al": 5, "O to 2 Al": 3, "C to 1 Ti; O to 1 Al and 2 Ti": 1, "H to 1 Ti; O to 1 Al and 1 Ti": 1}, "bonds_to_the_slab_Å": {"C–Ti": "2.67", "H–Ti": "2.13", "O–Al": "1.74 to 1.96", "O–Ti": "2.02 to 2.49"}, "to_the_nearest_other_copy_Å": "2.63 to 3.13", "mean_bader_charge_e": -0.93, "work_function_eV": 2.94, "largest_move_of_a_slab_atom_Å": 1.54, "structure_Å": "C 6.64 10.25 5.06; C 7.46 10.76 3.84; C 8.88 10.90 4.38; O 7.42 9.98 2.64; C 7.95 7.47 4.56; C 8.18 6.32 3.60; C 8.06 5.02 4.37; O 7.29 6.45 2.50; C 6.08 1.52 0.85; C 5.60 2.88 1.30; C 6.53 3.58 2.23; O 5.31 3.68 0.13; C 3.40 1.88 5.02; C 3.87 1.16 3.74; C 4.17 -0.28 4.14; O 2.98 1.25 2.63; C -1.98 7.14 0.96; C -2.59 8.42 1.48; C -1.64 9.21 2.33; O -3.11 9.20 0.38; C 0.35 2.75 3.90; C -0.61 3.00 2.75; C -1.31 4.32 2.88; O 0.06 2.93 1.45; C 4.79 8.36 3.15; C 3.55 8.63 2.36; C 2.97 9.98 2.61; O 3.89 8.50 0.94; C 1.71 7.64 4.88; C 0.70 6.88 4.01; C -0.66 7.10 4.66; O 0.76 7.21 2.62; C 9.44 1.93 4.98; C 8.63 1.19 3.92; C 7.20 1.22 4.45; O 8.78 1.68 2.58; C 2.50 4.45 3.03; C 3.56 5.48 2.92; C 4.60 5.24 4.01; O 4.06 5.50 1.55"}}, {"copies": 12, "per_nm²": 8.8, "mean_of_all_copies_eV": {"rev-vdW-DF2": 2.98, "r²SCAN+rVV10": 3.22, "optB88-vdW": 2.8, "RPBE": 5.06}, "in_rev-vdW-DF2": {"copies_by_their_bonds": {"O to 1 Al": 6, "O to 2 Al and 2 Ti": 4, "O to 1 Al and 2 Ti": 2}, "bonds_to_the_slab_Å": {"O–Al": "1.80 to 2.40", "O–Ti": "2.22 to 2.26"}, "to_the_nearest_other_copy_Å": "2.52", "mean_bader_charge_e": -0.96, "work_function_eV": 2.67, "largest_move_of_a_slab_atom_Å": 1.03, "structure_Å": "C 7.76 3.27 5.01; C 7.16 4.23 3.97; C 7.46 5.63 4.52; O 7.43 4.03 2.59; C -0.36 3.27 5.01; C -0.96 4.23 3.97; C -0.67 5.63 4.52; O -0.70 4.03 2.59; C 1.28 7.90 2.68; C 1.85 6.89 1.76; C 1.20 5.63 2.14; O 1.56 7.07 0.34; C 5.34 7.90 2.68; C 5.91 6.89 1.76; C 5.26 5.63 2.14; O 5.62 7.07 0.34; C 7.77 8.89 5.01; C 7.16 9.85 3.97; C 7.46 11.25 4.52; O 7.43 9.65 2.59; C -0.36 8.89 5.01; C -0.96 9.85 3.97; C -0.67 11.25 4.52; O -0.70 9.65 2.59; C 1.28 2.29 2.68; C 1.85 1.27 1.76; C 1.20 0.02 2.14; O 1.56 1.46 0.34; C 5.34 2.28 2.67; C 5.91 1.27 1.76; C 5.26 0.01 2.14; O 5.63 1.46 0.34; C 9.40 2.29 2.68; C 9.98 1.27 1.76; C 9.33 0.01 2.14; O 9.69 1.46 0.34; C 3.70 3.27 5.01; C 3.10 4.23 3.97; C 3.40 5.63 4.52; O 3.37 4.03 2.59; C 3.70 8.89 5.01; C 3.10 9.85 3.96; C 3.40 11.25 4.51; O 3.37 9.65 2.59; C 9.41 7.90 2.68; C 9.98 6.89 1.76; C 9.33 5.63 2.14; O 9.69 7.07 0.34"}}], "denser_layers": "The search stopped once further copies bound over 3.5 eV more weakly than a lone one on PET-MAD. ", "lower_structures": ["In rev-vdW-DF2, with 12 in the cell, a start in which one of the slab's atoms left its site ended 14.99 eV a cell lower, so that layer is at best metastable."], "whether_the_methods_agree_on_further_copies": {"margin_eV": 0.05, "on_each_member's_sign": {"agree": 6, "disagree": 0}, "on_each_pair's_order": {"agree": 1, "disagree": 6, "too_close_to_tell": 8}}, "doubts": ["Some of these results are doubtful; see the notes after them."], "notes_on_the_results": {"doubts": ["With 7, 8, 10, 12 in the cell, atoms of the slab move by up to 1.5 Å, which the listed structures don't show. So those energies include a lifting of atoms or a rebuilding of the face, which wasn't searched for itself. They can lie several eV a cell above the lowest, so no further copy's energy is listed between such a row and the next."]}, "run_times": ["a search for a fragment's layers with the learned potential PET-MAD (216 atoms): 9,014 s on 16 vCPUs (AMD EPYC).", "anneals by molecular dynamics, and relaxations with a learned potential, and not DFT, 10 runs (95 to 216 atoms): 107 to 186 s each on one shared H100.", "relaxations with a learned potential, and not DFT, 10 runs (95 to 216 atoms): 1 to 3 s each on one shared H100.", "rev-vdW-DF2 relaxation of a slab in our DFT code, 42 runs (84 to 216 atoms): 24 to 1,065 s each on 16 vCPUs (AMD EPYC, Intel Xeon).", "rev-vdW-DF2 single point on a slab in our DFT code, with a search for lower electronic states, 11 runs (84 to 194 atoms): 22 to 886 s each on 16 vCPUs (AMD EPYC, Intel Xeon).", "r²SCAN+rVV10 single point on a slab in our DFT code, with a search for lower electronic states, 10 runs (84 to 194 atoms): 122 to 349 s each on 16 vCPUs (AMD EPYC).", "optB88-vdW single point on a slab in our DFT code, with a search for lower electronic states, 10 runs (84 to 194 atoms): 37 to 105 s each on 16 vCPUs (AMD EPYC).", "RPBE single point on a slab in our DFT code, with a search for lower electronic states, 10 runs (84 to 194 atoms): 27 to 81 s each on 16 vCPUs (AMD EPYC, Intel Xeon).", "rev-vdW-DF2 single point on a slab in our DFT code, with a search for lower electronic states (216 atoms): 828 s on 32 vCPUs (Intel Xeon).", "r²SCAN+rVV10 single point on a slab in our DFT code, with a search for lower electronic states (216 atoms): 444 s on 32 vCPUs (Intel Xeon).", "optB88-vdW single point on a slab in our DFT code, with a search for lower electronic states (216 atoms): 63 s on 32 vCPUs (AMD EPYC).", "RPBE single point on a slab in our DFT code, with a search for lower electronic states (216 atoms): 105 s on 32 vCPUs (Intel Xeon)."]}